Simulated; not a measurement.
{"formula": "K3Y(BO3)2", "space_group": "Pnnm", "property": "large polarons", "method": {"name": "r²SCAN, by Fröhlich's model and Feynman's solution of it, from the band masses, the Born charges and the vibrations at Γ", "program": "dft", "known_error": "In our tests on six simple semiconductors and halides, the electrons' coupling lay within 20% of the value that follows from measurements in five (listed by Devreese, arXiv:cond-mat/0004497) and was half of it in CuCl (whose measured phonon we took from memory), and holes, edges of d or f bands and compounds of Pb, Bi or Po weren't tested."}, "notes": ["Masses are in electron masses, at the polar phonons' energy from each band edge, and α is the Fröhlich coupling. The model leaves out short-range forces, which can trap a carrier whatever its α.", "The remaining notes are on the crystal's structure and ground state.", "The gap in r²SCAN is typically 20 to 30% too narrow, by our tests."], "caution": "Some of these results are doubtful; see the notes after them.", "structure": {"cell": {"a": 6.8, "b": 9.366, "c": 5.533}, "sites": [["K", "2a", 0, 0, 0], ["K", "4g", 0.2286, 0.3322, 0], ["Y", "2d", 0, 0.5, 0.5], ["B", "4g", 0.2366, 0.666, 0], ["O", "4g", 0.3071, 0.8046, 0], ["O", "8h", 0.2002, 0.5968, 0.2164]], "relaxed_in": "r²SCAN", "starting_structure": "a calculated one from the Materials Project"}, "values": {"electron_frohlich_coupling": 3.28, "electron_polaron_binding_meV": 186, "electron_polaron_mass_m_e": 1.2, "hole_frohlich_coupling": 6.85, "hole_polaron_binding_meV": null, "hole_polaron_mass_m_e": null, "mean_longitudinal_polar_phonon_meV": 53}, "ground_state": {"method": "r²SCAN", "program": "dft", "energy_above_hull_meV_per_atom": 0, "magnetic_order": "none"}, "notes_on_the_results": {"notes": ["ε∞ is 2.70 and ε₀ is 8.94, and 1/ε∞ − 1/ε₀, as a mean over directions, is 0.257. The longitudinal polar modes that screen most lie between 26 and 164 meV. One mean stands for them only roughly.", "Electrons, at Γ: the conductivity mass is 0.56, and α uses ⟨√m⟩² = 0.57. Summed over the polar modes, α is 3.28, and with a mean phonon of 54 meV the length √(ħ/2mω) is 11.1 Å. The polaron is bound by 186 meV, and its mass is 1.2.", "Holes, at Γ: the conductivity mass is 2.0, and α uses ⟨√m⟩² = 2.3. Summed over the polar modes, α is 6.85, and with a mean phonon of 52 meV the length √(ħ/2mω) is 5.7 Å. The polaron is bound by 407 meV, and its mass is 44. By direction and band, the masses run from about 1.4 to 6.7 or more, so one mass stands for them only roughly. The polaron's binding and mass count as no value, since so strongly coupled a carrier may well trap itself and hop, which a large polaron's model doesn't describe."]}, "run_times": {"this_property": ["r²SCAN DFPT Γ-point phonons, permittivity and Born charges with their ground state (24 atoms, 36 k-points, further k-points of its own for the field's response): 52 s on 16 vCPUs (AMD EPYC).", "r²SCAN single point with band energies (24 atoms, 36 k-points, bands at 56 k-points): 13 s on 16 vCPUs (AMD EPYC).", "Together these used 17 vCPU-minutes."]}}